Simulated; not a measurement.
{"step": "H2O* → OH* + H*", "covered_by": "Cl*, 6 in the cell, or 5.3 a nm²", "face": "Mo(110)", "about": "Part of a network of reactions for the thermal atomic layer deposition of Mo on itself. The slab was cut from the crystal at rev-vdW-DF2's lattice (a = 3.149 Å), and is 6.7 Å thick, with its lowest 50% of atoms held. In rev-vdW-DF2's tests of this slab with Cl, CO and an adatom, a finer k-mesh than the energies' moved an energy of adsorption by up to 0.03 eV (1.5%), a wider cell (where the site was the same) by 0.02 eV (0.8%), and more held layers by 0.02 eV (0.9%), where the percentages are of those energies' mean size. ", "method": "Plane-wave PAW DFT in our DFT code. rev-vdW-DF2 made the structures and vibrations, from starts that learned potentials proposed, and r²SCAN+rVV10, optB88-vdW and RPBE are single points on those structures. optB88-vdW is close kin to rev-vdW-DF2, so their agreement shows little. RPBE has no dispersion, so it binds large fragments too weakly, to the slab and to each other. A star marks what is adsorbed. Energies are electronic, with no zero-point energy unless they say so. PET-MAD ran with D3 dispersion. The slab is Mo64, with its lowest 32 atoms held, in a cell of 1.12 nm² by 22.5 Å, with a dipole correction. Its k-mesh is 2×2 shifted for structures and 3×3 for energies, which are extrapolated from a Gaussian smearing of 0.2 eV. Each energy had a search for lower electronic states. rev-vdW-DF2's also tested for a magnet, and the other methods have spin only where it found one. In a bond or a structure the slab's atoms are marked (s) and the layer's (l), and z is from the slab's highest atom under the layer alone. Atoms count as bonded within 1.22 times the sum of their covalent radii plus 0.1 Å, and hollows of different stacking aren't told apart. Wavenumbers are with the slab held still, so by the reduced mass the stretch of a bond to one of its atoms is too low, by up to about half where that atom is much the lighter. The layer is held still too, so the stretch of a heavy atom's bond to one of its light atoms can be several times too low. The layer's copies are spectators, and whatever the equation names is added to them. Every structure has that same count, which stay whole on the slab but are arranged anew, and its energy is taken against the layer alone, as its own search arranged it, which needn't be the lowest way. What is added can squeeze the spectators into the rest of a small cell, which can cost more than on a wide face at this coverage. Only a metal atom that is added, bare or in a complex, may bond to spectators, and not if one of its ligands is their like. Any other bond to one counts as another species, and so as another step. Whether such a layer would form, or last at a process's temperature, isn't tested here. Each reactant and product is at its lowest found, in a cell of its own with the whole layer.", "the_layer_alone_in_rev-vdW-DF2": {"copies_by_their_bonds": {"Cl to 3 Mo": 6}}, "search": "The learned potential PET-MAD began 18 scans and 40 guesses with the bonds half made, tried tops in 96 further arrangements of the spectators, and refined the lowest. DFT tried 3 of its lowest paths, and a lower one may exist. Moves between sites, of the spectators too, are taken to be faster than the step.", "known_errors": ["Against 15 barriers of small molecules on Ru, Rh, Ir and NiAl, derived from measurements (three are those of functionals that match molecular beams, one of them RPBE), the mean absolute error was 0.41 eV (46% of the mean size) in rev-vdW-DF2, 0.50 (55%) in r²SCAN+rVV10, 0.35 (39%) in optB88-vdW and 0.16 (18%) in RPBE. On average rev-vdW-DF2 put the 7 from the gas 0.56 eV (77%) too low, the 5 splittings on the surface 0.29 eV (31%) too low and the 3 recombinations 0.28 eV (22%) too high. In rev-vdW-DF2, 29 differences between them of over 0.2 eV (0.87 on average) were 58% off, and 86% had the right sign. So rev-vdW-DF2 missed our pass mark (0.2 eV and 25%, with differences under 50% off and 85% right in sign). RPBE met it. Trends between faces are barely tested. No measured case had a halogen, a precursor or a large ligand, or was on Mo or a silicide.", "That check is of clean faces. Among spectators only two values were checked, water's binding among O on Ru and CO's barrier to burning among O on Rh (with 0.44 of a layer, against the measured 0.5), and the mean absolute error was 0.18 eV (20% of the mean size) in rev-vdW-DF2, 0.33 (37%) in r²SCAN+rVV10, 0.18 (21%) in optB88-vdW and 0.27 (30%) in RPBE. These are too few for a pass.", "A lower arrangement may exist. A fragment that is no step's reactant has seldom had such a start.", "Of 161 random states and tops on covered faces, a search twice as long from another seed found one lower by over 0.1 eV for 29 (18%), by 1.12 eV at most, and only a higher one for 25. It found one for 1 of the 2 that had none.", "In 14 random cases with no spin in the narrower cells, VASP's r²SCAN+rVV10 gave the saddles' heights over their two ends within 0.008 eV of this program's on average (1.0% of their mean size), and 0.04 eV at worst."], "outcome": "The top is a saddle that was converged on DFT's forces, with a negative curvature along its mode. DFT relaxations from its two sides gave the structures before and after it. Those could stop at 0.05 eV/Å, so either may be a shelf and no true minimum.", "top_above_the_reactants_eV": {"covered": {"rev-vdW-DF2": 0.75, "r²SCAN+rVV10": 0.79, "optB88-vdW": 0.82, "RPBE": 0.9, "range": "0.15 eV, 18% of their mean size (0.07 eV without RPBE)"}, "clean": {"rev-vdW-DF2": 0.37, "r²SCAN+rVV10": 0.37, "optB88-vdW": 0.4, "RPBE": 0.54}}, "top_above_the_free_molecule_eV": {"covered": {"rev-vdW-DF2": 0.15, "r²SCAN+rVV10": 0.07, "optB88-vdW": 0.17, "RPBE": 0.81, "range": "0.74 eV, 247% of their mean size (0.10 eV without RPBE)", "signs": "agree"}, "clean": {"rev-vdW-DF2": -0.31, "r²SCAN+rVV10": -0.43, "optB88-vdW": -0.28, "RPBE": 0.25}}, "top_above_the_products_eV": {"covered": {"rev-vdW-DF2": 1.81, "r²SCAN+rVV10": 1.96, "optB88-vdW": 1.87, "RPBE": 1.76, "range": "0.20 eV, 11% of their mean size (0.15 eV without RPBE)"}, "clean": {"rev-vdW-DF2": 1.81, "r²SCAN+rVV10": 1.95, "optB88-vdW": 1.86, "RPBE": 1.71}}, "reaction_energy_eV": {"covered": {"rev-vdW-DF2": -1.06, "r²SCAN+rVV10": -1.17, "optB88-vdW": -1.05, "RPBE": -0.86, "range": "0.31 eV, 30% of their mean size (0.12 eV without RPBE)", "signs": "agree"}, "clean": {"rev-vdW-DF2": -1.43, "r²SCAN+rVV10": -1.58, "optB88-vdW": -1.45, "RPBE": -1.17}}, "rise_of_the_top_from_the_clean_face_eV": {"rev-vdW-DF2": 0.46, "r²SCAN+rVV10": 0.49, "optB88-vdW": 0.45, "RPBE": 0.56, "range": "0.11 eV, 22% of their mean size (0.04 eV without RPBE)", "signs": "agree"}, "rates": {"about": "By transition-state theory, at kT/h over the highest in free energy of the top and the two sides, with no tunnelling, diffusion or count of equivalent paths. Where two fragments meet, a constant is per site, and is to be multiplied by both coverages. The adsorbate's atoms vibrate harmonically on a rigid slab, with imaginary modes and those under 50 cm⁻¹ raised to that, which understates the entropy of what is loosely bound. They leave out the layer's own vibrations and the entropy of its arrangements.", "°C": [200, 300, 400], "forward": {"rev-vdW-DF2_zero_point_change_to_the_top_eV": -0.19, "rev-vdW-DF2_prefactor_over_the_top_at_300_°C_per_s": "5.2e+12", "log10_rate_constant_per_s": {"rev-vdW-DF2": [6.7, 7.8, 8.6], "r²SCAN+rVV10": [6.3, 7.4, 8.2], "optB88-vdW": [6.0, 7.2, 8.1], "RPBE": [5.1, 6.5, 7.4], "range": [1.6, 1.3, 1.2], "range_without_RPBE": [0.7, 0.6, 0.5]}}, "backward": {"rev-vdW-DF2_zero_point_change_to_the_top_eV": -0.08, "rev-vdW-DF2_prefactor_over_the_top_at_300_°C_per_s": "2.2e+13", "log10_rate_constant_per_s": {"rev-vdW-DF2": [-5.2, -1.9, 0.4], "r²SCAN+rVV10": [-6.8, -3.2, -0.7], "optB88-vdW": [-5.8, -2.4, 0.0], "RPBE": [-4.7, -1.5, 0.8], "range": [2.1, 1.7, 1.5], "range_without_RPBE": [1.6, 1.3, 1.1]}}, "from_the_gas": {"about": "Of an ideal gas that is trapped at every collision, and then either leaves or takes this step, on 15 sites a nm². It assumes a free way to where the path begins, which may be a ready hole in the layer, so the real chance may be orders of magnitude lower.", "collisions_per_site_and_s_at_10_Pa": [19000.0, 17000.0, 16000.0], "log10_chance_per_collision_if_the_way_in_is_free": {"rev-vdW-DF2": [-3.7, -3.5, -3.4], "r²SCAN+rVV10": [-2.8, -2.8, -2.8], "optB88-vdW": [-3.9, -3.7, -3.5], "RPBE": [-10.8, -9.4, -8.4], "range": [8.0, 6.6, 5.6], "range_without_RPBE": [1.1, 0.9, 0.7]}}}, "in_rev-vdW-DF2": {"apart": {"H2O*": "O to 1 Mo", "H*": "H to 3 Mo", "OH*": "O to 3 Mo"}, "along_the_path": {"before": {"eV_against_the_top_on_the_structures_mesh": -0.65, "parting_O1–H2_Å": 0.98, "bonded": "O to 1 Mo"}, "top": {"eV_against_the_top_on_the_structures_mesh": 0.0, "parting_O1–H2_Å": 1.24, "bonded": "O to 1 Mo; H to 1 Mo"}, "after": {"eV_against_the_top_on_the_structures_mesh": -1.16, "parting_O1–H2_Å": 2.18, "bonded": "O to 2 Mo; H to 3 Mo"}}, "at_the_top": {"bonds_to_the_slab_Å": {"O1–Mo(s)": [2.18], "H2–Mo(s)": [2.13]}, "own_bonds_Å": {"O1–H2": 1.24, "O1–H3": 0.98}, "bader_charge_e": -0.39, "bader_charges_e": {"O1": -1.11, "H2": 0.16, "H3": 0.56}, "work_function_eV": {"the_layer_alone": 4.61, "with_it": 4.5}, "wavenumbers_cm-1": "1271i 157 223 381 518 616 1021 1128 3465", "to_the_nearest_spectators_Å": ["H3–Cl(l) 2.34", "O1–Cl(l) 3.13", "H2–Cl(l) 3.34"], "structure_Å": "O1 0.00 0.00 1.76; H2 0.94 -0.72 1.37; H3 0.32 0.69 2.38; Mo(s) -1.01 0.59 -0.08; Mo(s) 1.82 0.57 -0.07; Cl(l) 1.90 2.35 1.90; Cl(l) -1.54 -2.72 1.85; Cl(l) 2.34 -3.71 1.85"}}, "doubts": ["The barrier to getting through the layer from the gas has no estimate here, and may be what limits this step."], "run_times": ["a search for a fragment's layers with the learned potential PET-MAD (80 atoms): 1,005 s on 16 vCPUs (AMD EPYC).", "anneals by molecular dynamics, and relaxations with a learned potential, and not DFT (70 atoms): 75 s on one shared H100.", "relaxations with a learned potential, and not DFT (70 atoms): 1 s on one shared H100.", "rev-vdW-DF2 relaxation of a slab in our DFT code, 4 runs (70 atoms): 36 to 58 s each on 16 vCPUs (AMD EPYC).", "rev-vdW-DF2 single point on a slab in our DFT code, with a search for lower electronic states, 3 runs (70 to 73 atoms): 20 to 568 s each on 16 vCPUs (AMD EPYC, Intel Xeon).", "a search for a fragment's poses with the learned potential PET-MAD (67 atoms): 46 s on 16 vCPUs (AMD EPYC).", "a search for a step's saddles with the learned potential PET-MAD, 2 runs (67 to 73 atoms): 572 to 683 s each on 16 vCPUs (AMD EPYC, Intel Xeon).", "a search for a fragment's poses among spectators with the learned potential PET-MAD (73 atoms): 290 s on 16 vCPUs (Intel Xeon).", "rev-vdW-DF2 search for a saddle and its ends in our DFT code, with the learned potential PET-MAD choosing the steps (73 atoms): 951 s on 16 vCPUs (Intel Xeon).", "r²SCAN+rVV10 single point on a slab in our DFT code, with a search for lower electronic states, 2 runs (70 to 73 atoms): 107 to 190 s each on 16 vCPUs (AMD EPYC, Intel Xeon).", "optB88-vdW single point on a slab in our DFT code, with a search for lower electronic states, 2 runs (70 to 73 atoms): 40 to 53 s each on 16 vCPUs (AMD EPYC).", "RPBE single point on a slab in our DFT code, with a search for lower electronic states, 2 runs (70 to 73 atoms): 29 to 64 s each on 16 vCPUs (AMD EPYC, Intel Xeon).", "rev-vdW-DF2 force constants of an adsorbate by finite differences in our DFT code (73 atoms): 316 s on 16 vCPUs (AMD EPYC)."]}